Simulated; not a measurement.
{"property": "XPS core-level shifts at a defect", "host": "α-quartz SiO₂", "formula": "SiO2", "space_group": "P3_221", "defect": "C on a site of Si next to Hf on a site of Si", "symbol": "C_Si–Hf_Si(0)", "charge": 0, "series": ["Core-level shifts of C in α-quartz SiO₂", "Core-level shifts of Hf in α-quartz SiO₂", "Core-level shifts of the host's atoms around a guest on a site of Si next to Hf on a site of Si in α-quartz SiO₂"], "method": "Every value is calculated by DFT, and not measured, in the plane-wave PAW program VASP 6.6.1. The cell has 144 sites, on a lattice from r²SCAN in our DFT code, with one mean-value k-point, a cutoff of 410 eV and the PAW files C, Hf_sv_GW, O and Si_GW. The start is the lowest state of this charge in an earlier search of many sites, shapes and spins, in r²SCAN and HSE06. Its relaxation is in the meta-GGA r²SCAN, as a closed shell. That state's bonds, charges and core levels are used to choose at most three atoms, within 5.5 Å of the defect. On that structure, r²SCAN, the screened hybrid HSE06 and the GGA PBEsol give each one's binding energy as the difference of two total energies (ΔSCF), without and with a whole core hole. Its electron leaves the cell, the valence electrons relax, and the atoms and the other core electrons are held. The hole has no spin, and there is no spin–orbit coupling. Such an energy holds a constant of the PAW file, so only its shift is given, from a reference in the same supercell. Our own code aligns each cell with the perfect one by its far atoms' core levels, and takes out the potential of a charged defect's images, as Kumagai and Oba's point charges (Phys. Rev. B 89, 195205) in the crystal's calculated static permittivity. Bader charges are from critic2, with the smooth valence density summed in the whole density's basins, so they can differ from all-electron ones. The warm-ups start from neutral atoms' density, which in a charged cell draws a harmless warning from VASP's mixer (BRMIX).", "definitions": "A positive shift is to a higher binding energy. It's that between two peaks of one sample, with one Fermi level, in the limit of few defects. A defect that moves the Fermi level also moves all the peaks together, which isn't counted. A charged defect's own potential is counted, with no screening by free carriers or by a nearby defect of the other sign. The initial-state part is from the Kohn–Sham core level in the ground state, and the screening part is the rest, which is negative where the electrons screen the hole better than at the reference. The final state is the one that an SCF with a closed shell reached, and there are no satellites, widths or intensities. Few atoms lie beside a dilute defect, so a shift doesn't show that its peak could be seen. A small v is a vacancy.", "lab_check": "This method missed its lab check, whose mark was a mean miss of 25%. On 36 shifts of a host's atom with one or two known bonds changed, r²SCAN's mean miss was 0.63 eV, or 56% of the measured shifts' mean size (59% in HSE06 and 52% in PBEsol). Of the 34 that were measured at 0.3 eV or more, it gave 33 the right sign and 1 almost no shift, but it gave the smaller shift of Si–H in silicon the wrong sign. All are lines of O, C, Si, Ge or As, so no metal's line was checked, and none was measured at a lone defect in a bulk crystal. They are of the same bond at a surface, at an interface or in a film, where its strain, screening and charge differ. Our shift was too large in 13 of the 14 where our defect was charged (mostly O–H), and too small in 15 of the 22 where it was neutral. On 6 shifts between two forms of a guest, mostly in heavily doped or implanted samples, r²SCAN's mean miss was 2.55 eV (89%), with every sign right. Most of that miss is from two shifts in SiO₂ between forms of opposite charge, which it made about 2.5 times too large.", "known_error": "In our tests in r²SCAN, a cell about twice as large moved 35 shifts at 16 charged defects by a mean 0.02 eV (1.5% of their mean size) and at most 0.08, and 12 shifts at 6 neutral ones by a mean 0.04 eV (6%) and at most 0.15, at a deep defect in silicon. A cutoff of 600 eV with harder PAW files for the light elements moved 20 shifts by a mean 0.01 eV (0.7%). Like atoms' core levels in the perfect cells differ by up to 0.04 eV, and mostly by under 0.01, so a shift of under 0.1 eV means little. Searching 61 defects again, with three times the random moves, found a lower state at 7 of their 183 stable charges (4%).", "notes": ["In our tests on a few gas molecules, this PAW file for Hf, with its frozen core, made Hf 4f shifts from the HfO₂ molecule's line about 0.3 eV (19%) larger than all-electron ΔSCF's in PySCF."], "lines": [{"line": "C 1s", "atom": "C1", "which": "the defect's own C", "neighbours_in_r²SCAN": "4 O at 1.36 to 1.41 Å", "Bader_charge_in_r²SCAN_e": 2.31, "against": "the line of C_Si(0) in the same crystal", "shift_eV": {"r²SCAN": -0.55, "HSE06": -0.56, "PBEsol": -0.53}, "agreement_between_methods": "The three methods agree on the sign. They span 0.03 eV, or 5% of their mean size.", "parts_in_r²SCAN_eV": {"initial_state": -0.47, "screening": -0.08}, "alignment_and_images_included_in_r²SCAN_eV": 0.06, "reference_sites_in_r²SCAN": [{"neighbours": "4 O at 1.39 to 1.40 Å", "Bader_charge_e": 2.32}]}, {"line": "Hf 4f", "atom": "Hf2", "which": "the defect's own Hf", "neighbours_in_r²SCAN": "4 O at 1.92 to 1.96 Å", "Bader_charge_in_r²SCAN_e": 2.6, "against": "the line of Hf_Si(0) in the same crystal", "shift_eV": {"r²SCAN": 0.22, "HSE06": 0.24, "PBEsol": 0.2}, "agreement_between_methods": "The three methods agree on the sign. They span 0.04 eV, or 18% of their mean size.", "parts_in_r²SCAN_eV": {"initial_state": 0.27, "screening": -0.05}, "alignment_and_images_included_in_r²SCAN_eV": -0.05, "reference_sites_in_r²SCAN": [{"neighbours": "4 O at 1.92 to 1.93 Å", "Bader_charge_e": 2.58}]}, {"line": "O 1s", "atom": "O3", "which": "the O whose bonds the defect changes most, or one of several such, which is on or near a site of its own, 1.4 Å from the nearest part of the defect", "neighbours_in_r²SCAN": "1 C at 1.36 Å and 1 Hf at 1.96 Å", "Bader_charge_in_r²SCAN_e": -1.24, "against": "the line of O in the perfect crystal", "shift_eV": {"r²SCAN": -0.43, "HSE06": -0.4, "PBEsol": -0.4}, "agreement_between_methods": "The three methods agree on the sign. They span 0.03 eV, or 7% of their mean size.", "parts_in_r²SCAN_eV": {"initial_state": 0.12, "screening": -0.55}, "alignment_and_images_included_in_r²SCAN_eV": 0.01, "reference_sites_in_r²SCAN": [{"neighbours": "2 Si at 1.61 to 1.62 Å", "Bader_charge_e": -1.62}]}], "structure_in_r²SCAN": {"shape": "One C lies on a 4-fold site of Si, with 4 O at 1.36 to 1.41 Å. One Hf lies 0.31 Å from a 4-fold site of Si, with 4 O at 1.92 to 1.96 Å. Those two atoms are 3.07 Å apart.", "largest_force_eV_per_Å": 0.02, "triplet_above_the_closed_shell_at_this_structure_and_k_point_eV": 6.8, "nearest_and_most_shifted_atoms": {"columns": "atom, x, y and z (Å from the defect's middle), Bader charge (e), and initial-state shift (eV; C 1s, Hf 4f, O 1s and Si 2p) from its own site in the perfect crystal, or for one of the defect's own atoms from its reference", "rows": ["C1 -0.457 1.153 0.905 +2.31 -0.47", "Hf2 0.457 -1.153 -0.904 +2.60 +0.27", "O3 -0.659 0.229 -0.074 -1.24 +0.12", "O4 -1.137 0.784 2.065 -1.39 +0.44", "O5 -0.870 2.406 0.445 -1.39 +0.44", "O6 0.915 1.220 1.229 -1.40 +0.44", "O7 1.674 -1.914 0.373 -1.43 -0.28", "O8 -0.574 -2.553 -1.730 -1.44 -0.30", "O9 1.619 -0.560 -2.324 -1.43 -0.33", "Si10 -2.690 0.859 2.564 +3.23 +0.11", "Si11 -1.691 2.925 -0.888 +3.22 +0.23", "Si12 1.913 0.805 2.471 +3.23 +0.21", "O13 -3.664 1.273 1.347 -1.61 +0.10", "Si14 2.186 0.820 -2.912 +3.22 -0.26", "Si15 -0.427 -3.626 -2.926 +3.22 -0.16", "Si16 2.232 -3.330 0.882 +3.22 -0.21"]}, "references": {"C_Si(0)": "One C lies on a 4-fold site of Si, with 4 O at 1.39 to 1.40 Å.", "Hf_Si(0)": "One Hf lies on a 4-fold site of Si, with 4 O at 1.92 to 1.93 Å."}, "primitive_cell_Å": ["4.9192 0.0000 0.0000", "-2.4596 4.2602 0.0000", "0.0000 0.0000 5.4160"], "supercell_matrix": [[-2, 1, 0], [-2, -3, 0], [2, 1, 2]], "nearest_image_Å": 13}, "run_times": ["r²SCAN relaxation in VASP, with core levels and a triplet's single point, 2 runs (144 atoms): 675 to 1,269 s each on 16 vCPUs (AMD EPYC).", "r²SCAN relaxation of the perfect cell in VASP, with core levels and Bader charges (144 atoms): 271 s on 16 vCPUs (Intel Xeon).", "r²SCAN relaxation in VASP, with core levels, a triplet's single point and Bader charges (144 atoms): 820 s on 16 vCPUs (AMD EPYC).", "r²SCAN single point in VASP, and its Bader charges in critic2, 4 runs (144 atoms): 191 to 294 s each on 16 vCPUs (AMD EPYC).", "r²SCAN single points without a core hole and with each, in VASP, from a semilocal warm-up, 4 runs (144 atoms): 248 to 909 s each on 16 vCPUs (AMD EPYC).", "HSE06 single point without a core hole, in VASP, from a semilocal warm-up, 4 runs (144 atoms): 511 to 834 s each on 16 vCPUs (AMD EPYC, Intel Xeon).", "HSE06 single point with a core hole, in VASP, from a semilocal warm-up, 6 runs (144 atoms): 548 to 1,082 s each on 16 vCPUs (AMD EPYC, Intel Xeon).", "PBEsol single points without a core hole and with each, in VASP, from a semilocal warm-up, 4 runs (144 atoms): 157 to 319 s each on 16 vCPUs (AMD EPYC, Intel Xeon).", "PBEsol single point without a core hole, in VASP, from a semilocal warm-up (144 atoms): 74 s on 16 vCPUs (Intel Xeon)."]}